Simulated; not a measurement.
{"formula": "Cu2GeSe3", "space_group": "Cc", "property": "point defect", "of": {"defect": "Ge on Cu's site", "site": ["Cu", "4a", 0.0117, 0.2521, 0.5025]}, "method": {"name": "r²SCAN supercell at one k-point, searched from several starting structures in PBEsol, corrected for its size, and set against HSE06's band edges", "program": "VASP 6.6.1, with our DFT code for the band edges and the permittivity, and pydefect 0.10.1 for the correction", "known_error": "This sort of defect wasn't checked systematically, but donors' levels deeper than 0.1 eV were 0.4 eV from measured ones on average, and anion vacancies' 0.6 eV; formation energies were 0.5 eV off for Schottky and Frenkel pairs, nearly all in halides, and a like calculation of neutral oxygen vacancies was 0.8 eV off; those tests had no host whose gap r²SCAN closes."}, "notes": ["Aligned by the mean electrostatic potential, HSE06's valence-band top lies 0.48 eV below r²SCAN's, and its conduction-band bottom 0.09 eV below r²SCAN's, whose gap is 0.07 eV with the supercell's settings. Unless it is said below, a deep level stays put while those edges move, so its depth changes by that edge's shift.", "The remaining notes are on the crystal's structure and ground state.", "r²SCAN puts Cu's and Ag's filled d levels too high, so such a compound's gap is typically 0.6 to 1.1 eV too narrow, and can close."], "caution": "Some of these results are doubtful; see the notes after them.", "structure": {"cell": {"a": 6.784, "b": 11.822, "c": 6.826, "beta": 109.16}, "sites": [["Cu", "4a", 0, 0.0842, 0], ["Cu", "4a", 0.0117, 0.2521, 0.5025], ["Ge", "4a", 0.0228, 0.4129, 0.0196], ["Se", "4a", 0.3798, 0.0847, 0.1314], ["Se", "4a", 0.3851, 0.2498, 0.6321], ["Se", "4a", 0.3931, 0.4151, 0.1281]], "relaxed_in": "r²SCAN", "starting_structure": "a measured one from the Crystallography Open Database"}, "values": {"host_band_gap_eV": 0.46, "stable_charges": [1, 0], "further_charges_may_be_stable": true, "transition_levels": [{"charges": "+1/0", "above_valence_band_eV": null, "below_conduction_band_eV": null}], "formation_energy_with_fermi_level_at_valence_band_top_eV": {"+3": 2.0, "+1": 1.02, "0": null}, "formation_energy_with_fermi_level_in_mid_gap_eV": 1.25, "growth_for_these_energies": {"favours_the_defect": "most", "chemical_potentials_from_elements_at_0_K_eV": {"Ge": 0.0, "Cu": -0.2}, "in_equilibrium_with": ["the phases into which the crystal would decompose, in its place", "elemental Ge", "solid GeSe₂ from the Materials Project"]}}, "ground_state": {"method": "r²SCAN", "program": "our DFT code", "energy_above_hull_meV_per_atom": 12, "magnetic_order": "none"}, "notes_on_the_results": {"notes": ["Charges from +3 to +1 were calculated, in a supercell of 48 atoms whose images lie 10.4 Å apart. There, at one mean-value k-point, away from Γ, VASP relaxed eleven defect structures with PBEsol, and then, with r²SCAN, the best at each charge that the defect held. A relaxation stops, often at its first step in the second functional, once it is predicted to gain under 4 meV more in the first or 8 meV in the second, and that gain is counted. One that runs out of steps may have up to 50 meV left. The size correction (after Kumagai and Oba) uses a static permittivity of 14.4 to 19.3 by axis, from our DFT code's perturbation theory with r²SCAN. That functional gives this crystal a direct gap of only 0.12 eV, so the permittivity is a rough one, from a coarse k-mesh that avoids the points of high symmetry. Of two sites it is on the one that is lowest at a charge of +3, by 0.03 eV in PBEsol. Its other charges were started only there, and on another site its levels may differ.", "The level (+1/0) isn't settled: at a charge of 0, not every starting structure settled in the search for a distortion that traps its electron. It isn't known whether the defect can turn negative.", "At a charge of +1, it has 3 Se at 2.54 to 2.65 Å, 2 Cu at 2.71 Å and 1 Ge at 3.08 Å, where Cu had 4 Se at 2.40 Å (of which 1 Se is now 3.97 Å away), and lies 1.7 Å off the site.", "These energies put the crystal 12 meV per atom above its competing phases of other formulas, which is within the functional's error, so it is taken as level with them, which narrows the chemical potentials' range or fixes them.", "These further numbers aren't settled. With a calculated band mass of 0.15 free-electron masses, a hydrogen-like model would bind the electron at a charge of 0 by under 0.01 eV.", "These numbers aren't settled, and are only for information. With the Fermi level at the valence-band top, the formation energy came out at 1.09 eV at a charge of +2 and 1.48 eV or less at 0. A bound isn't a run's energy, but that of the next charge with a weakly bound carrier added.", "At a charge of +3, where it isn't stable, the last carriers may be the band's own, which only so small a cell holds near the defect. With so narrow a gap in r²SCAN the bands are far from parabolic, so the band mass is rough, and so is a shallow level's depth. Only the nearest neighbours are listed, so longer bonds may be left out."]}, "run_times": {"this_property": ["Our DFT code, r²SCAN single point (12 atoms, 36 k-points): 11 s on 4 vCPUs (Intel Xeon 6975P-C).", "Our DFT code, HSE06 single point with band energies, 2 runs (12 atoms, 4×4×4 k-mesh): 3.0 min (bands at 4 k-points) and 3.8 min (bands at 5 k-points) on 16 vCPUs (AMD EPYC).", "Our DFT code, HSE06 single point (12 atoms, 4×4×4 k-mesh): 2.2 min on 16 vCPUs (AMD EPYC).", "Our DFT code, r²SCAN single point with band energies (12 atoms, 80 k-points, bands at 4 k-points): 23 s on 4 vCPUs (AMD EPYC).", "Our DFT code, r²SCAN DFPT permittivity and Born charges with their ground state (12 atoms, 36 k-points): 4.6 min on 16 vCPUs (AMD EPYC).", "Our DFT code, r²SCAN DFPT Γ-point phonons with their ground state (12 atoms, 36 k-points): 34 min on 16 vCPUs (AMD EPYC).", "pydefect, finite-size charge corrections, 14 runs: 1 to 3 s each on 4 vCPUs (AMD EPYC), summing to 35 s.", "Its runs, timed or not, include those on the perfect crystal, and any on an element, but not those behind its hull of competing phases."]}}